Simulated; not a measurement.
{"formula": "KBa2AsO", "space_group": "P4/mmm", "property": "refractive index and optical absorption", "method": {"name": "r²SCAN+rVV10 by independent particles, moved to HSE06's gap, without excitons, local fields, phonons or spin–orbit coupling", "program": "dft", "known_error": "In our tests on 54 crystals with direct gaps over 1.2 eV, it missed the refractive index measured below the gap by 3% on average, while Abbe numbers were about a quarter too high, and absorption near the edge was often only half the measured."}, "notes": ["The onsets share the error of HSE06's gap. In our tests on 150 semiconductors to which it gave 1 to 4 eV, HSE06 missed the measured gap by 0.3 eV on average, and was up to about 1 eV too narrow in ionic ones."], "caution": "Some of these results are doubtful; see the notes after them.", "values": {"refractive_index_at_long_wavelengths": 2.63, "electronic_permittivity": 6.91, "refractive_index_at_589_nm": 2.88, "refractive_index_at_589_nm_by_polarisation": {"across c": 2.88, "along c": 2.89}, "birefringence_at_long_wavelengths": 0.261, "birefringence_at_589_nm": 0.012, "abbe_number": null, "onset_of_direct_absorption_at_1_per_μm_eV": 1.05, "onset_above_band_gap_eV": 0.04, "onset_of_direct_absorption_at_10_per_μm_eV": 2.41, "direct_absorption_at_589_nm_per_μm": 6.5, "efficiency_of_an_ideal_solar_cell_0.5_μm_thick_by_direct_absorption_percent": 29.6}, "structure": {"cell": {"a": 5.284, "c": 5.062}, "sites": [["K", "1a", 0, 0, 0], ["Ba", "2e", 0, 0.5, 0.5], ["As", "1c", 0.5, 0.5, 0], ["O", "1b", 0, 0, 0.5]], "relaxed_in": "r²SCAN+rVV10", "starting_structure": "a calculated one from the Alexandria database"}, "ground_state": {"method": "r²SCAN+rVV10", "program": "dft", "energy_above_hull_meV_per_atom": 38, "magnetic_order": "none"}, "notes_on_the_results": {"notes": ["Every transition is moved up by 0.27 eV, which makes the least direct gap 1.00 eV, as in HSE06. That is also its band gap.", "The transition across r²SCAN+rVV10's least direct gap, at Γ, is allowed: its Kane energy 2|p|²/m is 1.85 eV, as a mean over polarisations (0.00 across c and 5.5 along c).", "Some polarisation reaches 1 per μm at 1.01 eV, and at 1.32 eV all of them do, a spread of 0.31 eV. By axis, it is first reached at 1.32 eV across c and 1.01 eV along c.", "Up to 8 eV, the mean ε₂, smoothed by 0.1 eV, has peaks of 8.7 at 4.2 eV and 3.6 at 6.2 eV.", "Light of 589 nm lies above the direct gap, so the index there is the real part of a complex one, which we haven't tested and which can change fast with the wavelength. The mean index rises by 0.3263 from 656 to 486 nm, for an Abbe number of 5.8, which doesn't count, since the crystal absorbs at or near those wavelengths.", "Sunlight (AM1.5G) offers 48.0 mA/cm² above the band gap of 1.00 eV, of which a film 500 nm thick on a mirror, with no reflection at its front, absorbs 45.1. With only the radiative loss of a perfect absorber with that gap, a film's efficiency would be 29.6%.", "Spin–orbit coupling, which is left out, narrows the band gap by 0.08 eV, and may move the onsets by as much.", "The remaining notes are on the crystal's structure and ground state.", "At its size, the gap in r²SCAN+rVV10 is typically 20 to 40% too narrow, by our tests, and can be under half the real one."]}, "run_times": {"this_property": ["HSE06 single point with band energies (5 atoms, 108 k-points, bands at 2 k-points): 13 s on 16 vCPUs (Intel Xeon).", "r²SCAN+rVV10 single point with independent-particle optics (5 atoms, 250 k-points, 61 bands, k·p interpolation between the k-points): 34 s on 4 vCPUs (Intel Xeon).", "r²SCAN+rVV10 single point with independent-particle optics (5 atoms, 250 k-points, 1 k-point for the optics, 19 empty bands): 18 s on 4 vCPUs (Intel Xeon).", "Together these used 6.9 vCPU-minutes."]}}